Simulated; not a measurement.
{"formula": "PbMn2Br6", "space_group": "C2/m", "property": "relaxed structure and formation energy", "method": {"name": "r²SCAN+U+rVV10 (U = 1.7 eV on Mn)", "program": "dft", "known_error": "On oxides and halides with a U in our tests, it missed measured formation enthalpies by 0.03 eV per atom and volumes by 2% on average. Its competing phases and elements may have used any of our builds. Put on one zero, their energies agreed within 0.13 meV per atom in nine of ten, but about one magnetic run in fifty ended in another state."}, "notes": ["A learned potential took the relaxation's first steps, and DFT finished it. No distortion of lower symmetry was looked for, except any that an order of spins or orbitals brings, so the crystal may be unstable against one.", "The values with spin–orbit coupling rest on a further run, with no atom moved and the spins started along c. All the others leave it out. In our tests on four compounds of Pb, formation energies lay 0.12 eV per atom below measured enthalpies on average without the coupling, and 0.03 below with it.", "The hull is built from a list of measured and predicted phases of these elements, in the same method. Most of those were relaxed by a learned potential and then loosely by DFT, which in a few left the potential's cell as it was.", "The energies of the metals with a U, and of O₂, F₂ and Cl₂, each have a shift that is fitted to measured formation enthalpies.", "A label such as Br1 counts that element's sites, in the structure's order.", "The formation energy is relative to fcc Pb, Mn's fitted energy and solid Br₂.", "Our list of phases has no other structure of this formula, so none was compared.", "Its gap is called direct or indirect in the zone of the magnetic cell, which is twice as large as the crystal's primitive cell and folds its bands.", "In our tests on five chlorides and bromides, the gap in r²SCAN with a U was up to 1.5 eV too narrow.", "With spin–orbit coupling a gap in r²SCAN+U+rVV10 is usually too narrow, so it needn't be nearer the real one than the gap without.", "r²SCAN+U+rVV10 can choose the wrong magnetic order, or give one to a crystal that really has none."], "structure": {"cell": {"a": 16.864, "b": 3.991, "c": 8.116, "beta": 99.77}, "sites": [["Pb", "2a", 0, 0, 0], ["Mn", "4i", 0.3292, 0, 0.6557], ["Br", "4i", 0.1681, 0, 0.5731], ["Br", "4i", 0.1797, 0, 0.119], ["Br", "4i", 0.491, 0, 0.7213]], "relaxed_in": "r²SCAN+U+rVV10 (U = 1.7 eV on Mn)", "before_relaxation": {"source": "a calculated one from the Alexandria database", "space_group": "C2/m", "cell": {"a": 17.874, "b": 4.034, "c": 8.592, "beta": 104.17}, "sites": [["Pb", "2a", 0, 0, 0], ["Mn", "4i", 0.3281, 0, 0.6563], ["Br", "4i", 0.1735, 0, 0.5607], ["Br", "4i", 0.1753, 0, 0.1299], ["Br", "4i", 0.4837, 0, 0.7296]]}}, "values": {"formation_energy_eV_per_atom": -1.16, "energy_above_hull_meV_per_atom": 31, "band_gap_eV": 3.26, "gap_is_direct": false, "least_direct_gap_eV": 3.52, "density_g_per_cm3": 4.91, "volume_Å3_per_atom": 29.91, "magnetic_order": "antiferromagnetic", "kind_of_order_is_decided_in_this_method": true, "net_moment_μB_per_formula_unit": 0.0, "formation_energy_with_spin_orbit_eV_per_atom": -1.126, "band_gap_with_spin_orbit_eV": 2.86, "dimensions_of_bonding": 2, "is_polar": false, "nearest_neighbours_Å": {"Mn–Br": 2.69, "Pb–Br": 3.0}, "neighbours": {"Pb": "6 Br (4 at 3.00 and 2 at 3.02 Å) [PbBr₆ octahedron, angles 81 to 99°]", "Mn": "6 Br (2 at 2.69 and 4 at 2.73 Å) [MnBr₆ octahedron, angles 86 to 94°]", "Br1": "3 Mn (1 at 2.69 and 2 at 2.73 Å)", "Br2": "2 Mn at 2.73 Å (94° apart) and 1 Pb at 3.02 Å", "Br3": "1 Mn at 2.69 Å and 2 Pb at 3.00 Å"}, "shortest_distances_of_other_pairs_Å": {"Mn–Mn": 3.9, "Pb–Pb": 3.99}, "lowest_mixture_of_other_formulas": [{"formula": "MnBr2", "space_group": "P-3m1", "share_of_atoms": 0.667, "formation_energy_eV_per_atom": -1.259, "structure_is_from": "the Materials Project"}, {"formula": "PbBr2", "space_group": "Pnma", "share_of_atoms": 0.333, "formation_energy_eV_per_atom": -1.055, "structure_is_from": "the Materials Project"}], "energy_above_that_mixture_meV_per_atom": 31}, "notes_on_the_results": {"notes": ["Through its 6 Br, Pb shares edges with 2 Pb and 4 Mn. Through its 6 Br, Mn shares edges with 2 Pb and 4 Mn.", "The strongest bonds, judged by their lengths, form layers, and the shortest contact between those is Br–Br at 3.66 Å.", "Occupations of the d shells' natural orbitals, out of 1 for each spin, with U = 1.7 eV on Mn: Mn, majority 1.00 × 5 and minority 0.10, 0.09, 0.02 × 3."]}, "run_times": {"relaxation_and_ground_state": ["The learned potential PET-OMat, first guess at the structure, which DFT may not use (9 atoms): 19 s on 4 vCPUs (AMD EPYC).", "r²SCAN+U+rVV10 single point, 4 runs (9 atoms, spin-polarised): from 15 s (36 k-points, light settings) to 19 s (48 k-points, light settings) on 4 vCPUs (Intel Xeon), summing to 69 s.", "r²SCAN+U+rVV10 single point, 19 runs (spin-polarised, light settings): from 4 s (18 atoms, 24 k-points) to 50 s (36 atoms, 32 k-points) on 16 vCPUs, summing to 4.3 min.", "r²SCAN+U+rVV10 relaxation, 4 runs (spin-polarised): from 7 s (9 atoms, 36 k-points, 2 steps) to 37 s (18 atoms, 80 k-points, 2 steps) on 16 vCPUs (Intel Xeon), summing to 83 s.", "r²SCAN+U+rVV10 single point with band energies, 6 runs (18 atoms, spin-polarised): from 14 s (15 k-points, bands at 15 k-points) to 57 s (80 k-points, bands at 16 k-points) on 16 vCPUs (Intel Xeon), summing to 3.0 min.", "r²SCAN+U+rVV10+SOC single point with band energies, 2 runs (18 atoms, 15 k-points): 16 s (with a search for the band edges over many further k-points) and 45 s (bands at 15 k-points) on 16 vCPUs.", "Together these used 2.7 vCPU-hours."]}}